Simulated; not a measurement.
{"formula": "Mn2SnS4", "space_group": "Cmmm", "property": "relaxed structure and formation energy", "method": {"name": "r²SCAN", "program": "dft", "known_error": "On compounds other than oxides and halides in our tests, it missed measured formation enthalpies by 0.06 eV per atom and volumes by 1.6% on average. Its competing phases and elements may have used one too. Put on one zero, their energies agreed within 0.13 meV per atom in nine of ten, but about one magnetic run in fifty ended in another state."}, "notes": ["A learned potential took the relaxation's first steps, and DFT finished it. No distortion of lower symmetry was looked for, except any that an order of spins or orbitals brings, so the crystal may be unstable against one.", "The values with spin–orbit coupling rest on a further run, with no atom moved and the spins started along c. All the others leave it out.", "The hull is built from a list of measured and predicted phases of these elements, in the same method. Most of those were relaxed by a learned potential and then loosely by DFT, which in a few left the potential's cell as it was.", "In our tests the cohesive energies of 22 transition metals missed by 0.4 eV per atom on average, and a compound carries its elements' errors in proportion.", "A label such as S1 counts that element's sites, in the structure's order.", "r²SCAN can choose the wrong magnetic order, or give one to a crystal that really has none."], "caution": "Some of these results are doubtful; see the notes after them.", "values": {"formation_energy_eV_per_atom": -0.832, "energy_above_hull_meV_per_atom": 19, "cohesive_energy_eV_per_atom": 3.91, "band_gap_eV": 0.62, "gap_is_direct": false, "least_direct_gap_eV": 1.05, "density_g_per_cm3": 4.21, "volume_Å3_per_atom": 20.11, "magnetic_order": "antiferromagnetic", "kind_of_order_is_decided_in_this_method": true, "net_moment_μB_per_formula_unit": 0.0, "formation_energy_with_spin_orbit_eV_per_atom": -0.83, "band_gap_with_spin_orbit_eV": 0.62, "dimensions_of_bonding": 3, "is_polar": false, "nearest_neighbours_Å": {"Sn–S": 2.55, "Mn–S": 2.6}, "neighbours": {"Mn": "6 S (4 at 2.60 and 2 at 2.61 Å) [MnS₆ octahedron]", "Sn": "6 S (2 at 2.55 and 4 at 2.56 Å) [SnS₆ octahedron]", "S1": "2 Sn at 2.56 Å and 2 Mn at 2.61 Å", "S2": "1 Sn at 2.55 Å and 4 Mn at 2.60 Å"}, "shortest_distances_of_other_pairs_Å": {"Mn–Mn": 3.67, "Sn–Sn": 3.67, "Mn–Sn": 3.68}, "lowest_mixture_of_other_formulas": [{"formula": "MnS", "space_group": "F-43m", "share_of_atoms": 0.571, "formation_energy_eV_per_atom": -1.12, "structure_is_from": "the Materials Project"}, {"formula": "SnS2", "space_group": "P-3m1", "share_of_atoms": 0.429, "formation_energy_eV_per_atom": -0.492, "structure_is_from": "the Materials Project"}], "energy_above_that_mixture_meV_per_atom": 19}, "measured": ["The measured magnetic order is antiferromagnetic, with weak ferromagnetism below 53 K, by magnetic measurements (Dash et al., Dalton Transactions, 2020).", "The measured Néel temperature is 152 K, by magnetic measurements (Dash et al., Dalton Transactions, 2020).", "A real order can be non-collinear, or repeat over a longer distance than any of the few arrangements that are calculated.", "Measured on Mn2SnS4 (tetragonal): density 4.15 g/cm³ (calculated from X-ray cell)."], "structure": {"cell": {"a": 7.361, "b": 10.434, "c": 3.666}, "sites": [["Mn", "4e", 0.25, 0.25, 0], ["Sn", "2c", 0.5, 0, 0.5], ["S", "4g", 0.2564, 0, 0], ["S", "4j", 0, 0.2559, 0.5]], "relaxed_in": "r²SCAN", "before_relaxation": {"source": "a calculated one from the Materials Project", "space_group": "Cmmm", "cell": {"a": 7.353, "b": 10.414, "c": 3.68}, "sites": [["Mn", "4e", 0.25, 0.25, 0], ["Sn", "2c", 0.5, 0, 0.5], ["S", "4g", 0.2509, 0, 0], ["S", "4j", 0, 0.2522, 0.5]]}}, "notes_on_the_results": {"notes": ["Through its 6 S, Mn shares edges with 4 Mn and 4 Sn, and corners with 6 Mn (Mn–S–Mn 177 to 178°). Through its 6 S, Sn shares edges with 8 Mn and 2 Sn.", "The formation energy is relative to antiferromagnetic δ-Mn (lower in r²SCAN than its usual form), grey Sn and orthorhombic S₈.", "The MnS in the mixture lies 45 meV per atom below its usual form, which is in space group Fm-3m (COD 9008675).", "Another structure of this formula, one built by analogy with a form of Mn₂SiS₄, in space group Pnma, lies 29 meV per atom above the crystal.", "The relaxed crystal is itself among the listed phases, one from the Materials Project, and the Materials Project or the COD lists a sample in its space group.", "The band gap is indirect, from the zone-boundary point k = (0.5, 0.5, 0) to the zone-boundary point k = (0, 1, 0.5). The least direct gap lies at the zone-boundary point k = (0, 1, 0.5). Here k is in the reciprocal axes of the conventional cell.", "Without a U, the gap in r²SCAN of a compound with moments on an open d shell can be several times too narrow."]}, "run_times": {"relaxation_and_ground_state": ["r²SCAN single point, 5 runs (7 atoms, spin-polarised): from 9 s (80 k-points) to 15 s (250 k-points) on 4 vCPUs (AMD EPYC), summing to 58 s.", "r²SCAN single point, 8 runs (spin-polarised): from 5 s (7 atoms, 324 k-points, light settings) to 9 s (7 atoms, 600 k-points) on 16 vCPUs (AMD EPYC), summing to 57 s.", "r²SCAN relaxation, 2 runs (7 atoms, spin-polarised, 6 steps): 8 s (250 k-points) and 9 s (120 k-points) on 16 vCPUs (AMD EPYC).", "r²SCAN single point with band energies, 2 runs (7 atoms, 250 k-points, spin-polarised): 7 s (bands at 31 k-points) and 13 s (bands at 251 k-points) on 16 vCPUs (AMD EPYC).", "r²SCAN single point with band energies (7 atoms, 105 k-points, bands at 15 k-points, spin-polarised): 10 s on 4 vCPUs (AMD EPYC).", "r²SCAN+SOC single point with band energies (7 atoms, 105 k-points, bands at 15 k-points): 22 s on 16 vCPUs (AMD EPYC).", "Together these used 35 vCPU-minutes."]}}